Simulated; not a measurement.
{"material": "amorphous Zr₀.₆Ga₀.₄O₁.₁N₀.₄₇ on 4H-SiC", "family": "amorphous insulators on GaN and silicon carbide", "design": {"channel": "4H-SiC", "host": "Zr", "guest": "Ga", "share": 0.4, "nitrogen": 0.3}, "what": "one periodic stack of amorphous Zr₀.₆Ga₀.₄O₁.₁N₀.₄₇ and 4H-SiC(0001), with two interfaces", "formula": "Ga16Zr24C120H24N22O51Si120", "method": "Quenched from the melt with the learned potential PET-MAD, and partly relaxed in r²SCAN with the channel's inner planes held. The barriers use this stack's line-up, HSE06 edges for the channel, and dielectric-dependent PBE0 edges for the vibrating glass. The channel is two mirrored halves, whose backs are capped with hydrogen and face each other across a gap.", "check_against_measurements": {"summary": "Barriers for holes were compared with 18 photoemission values from three groups, mostly of simple oxides on GaN. A change of insulator within one group's values was 0.63 eV off, against 1.03 eV for predicting no change, but among the metal oxides alone it was hardly better than predicting no change. Barriers for electrons failed the same check (1.6 eV off, no better than no change), and oxynitrides, the interface's own dipole and the other properties are unchecked.", "properties": {"barrier for holes": {"bar": "missed, with an error in a change of 0.63 eV, where 0.5 was allowed and predicting no change gives 1.03", "least_change_taken_as_resolved": "0.65 eV"}}, "failed": {"barrier for electrons": "an error in a change of 1.63 eV, against a bar of 0.50 and 1.60 for predicting no change"}}, "known_limit": "Against 12 measured cases on GaN and SiC, ten of this method's conduction edges were within about 0.8 eV, as often high as low. MgO's was about 3 eV too low, and that of an oxide of Al and Ti 1.5 eV too high. So a change in the barrier for electrons between insulators was no better than predicting none.", "caveats": ["By our own rule, a cell is partly crystallised if its cations' strongest Bragg peak is over half a perfect crystal's. Glassy ones have 0.15 to 0.4 of it, and some lie between.", "The hybrid's gaps of these glasses can miss those of real films by about 2 eV either way. Silica's is 9.9 eV against a measured 8.9 (Afanas'ev and Stesmans, 2000), and MgO's barriers on GaN are 2.3 eV for holes and 0.1 for electrons, against a measured 1.2 and 2.8 (Supardan and colleagues, 2019)."], "quench_ps": 13.8, "partly_crystallised": false, "strongest_bragg_peak_of_the_cations": 0.385, "barriers_ev": {"electrons": -0.336, "holes": 1.262}, "r2scan_gap_at_one_k_point_ev": 2.331, "largest_force_left_ev_angstrom": 0.099, "structure_from_learned_potential": {"lattice_angstrom": [[9.228, 5.328, 0.0], [-9.228, 5.328, 0.0], [0.0, 0.0, 43.655]], "sites_fractional": [["Si", 0.9962, 0.4965, 0.6281], ["Si", 0.1624, 0.8294, 0.6286], ["Si", 0.0001, 0.9992, 0.6289], ["Si", 0.165, 0.3304, 0.6276], ["Si", 0.3283, 0.6596, 0.6297], ["Si", 0.3322, 0.1676, 0.6281], ["Si", 0.5014, 0.5001, 0.6279], ["Si", 0.6639, 0.8305, 0.6279], ["Si", 0.4983, 0.9994, 0.6275], ["Si", 0.6657, 0.3321, 0.6275], ["Si", 0.8331, 0.668, 0.6278], ["Si", 0.8309, 0.1635, 0.6273], ["C", 0.1648, 0.6639, 0.6143], ["C", 0.3297, 0.9986, 0.6143], ["C", 0.1649, 0.1648, 0.6134], ["C", 0.3329, 0.4976, 0.614], ["C", 0.4962, 0.8291, 0.6142], ["C", 0.4988, 0.333, 0.6134], ["C", 0.6657, 0.6658, 0.6133], ["C", 0.8318, 0.9963, 0.6138], ["C", 0.6648, 0.1651, 0.6127], ["C", 0.8327, 0.5006, 0.6134], ["C", 0.9995, 0.8332, 0.6135], ["C", 0.9993, 0.3323, 0.6134], ["Si", 0.1664, 0.6662, 0.5706], ["Si", 0.3324, 0.9998, 0.5706], ["Si", 0.1661, 0.1661, 0.5702], ["Si", 0.3333, 0.4999, 0.5704], ["Si", 0.4992, 0.8323, 0.5706], ["Si", 0.4997, 0.3333, 0.5702], ["Si", 0.6664, 0.6665, 0.5701], ["Si", 0.833, 0.9991, 0.5704], ["Si", 0.6662, 0.1663, 0.57], ["Si", 0.8334, 0.5002, 0.5702], ["Si", 0.0, 0.8335, 0.5703], ["Si", 1.0, 0.3334, 0.5702], ["C", 0.1667, 0.5, 0.5558], ["C", 0.3333, 0.8333, 0.5558], ["C", 0.1667, 1.0, 0.5558], ["C", 0.3333, 0.3333, 0.5558], ["C", 0.5, 0.6667, 0.5558], ["C", 0.5, 0.1667, 0.5558], ["C", 0.6667, 0.5, 0.5558], ["C", 0.8333, 0.8333, 0.5558], ["C", 0.6667, 1.0, 0.5558], ["C", 0.8333, 0.3333, 0.5558], ["C", 0.0, 0.6667, 0.5558], ["C", 0.0, 0.1667, 0.5558], ["Si", 0.1667, 0.5, 0.5124], ["Si", 0.3333, 0.8333, 0.5124], ["Si", 0.1667, 1.0, 0.5124], ["Si", 0.3333, 0.3333, 0.5124], ["Si", 0.5, 0.6667, 0.5124], ["Si", 0.5, 0.1667, 0.5124], ["Si", 0.6667, 0.5, 0.5124], ["Si", 0.8333, 0.8333, 0.5124], ["Si", 0.6667, 1.0, 0.5124], ["Si", 0.8333, 0.3333, 0.5124], ["Si", 0.0, 0.6667, 0.5124], ["Si", 0.0, 0.1667, 0.5124], ["C", 0.1667, 0.6667, 0.4979], ["C", 0.3333, 0.0, 0.4979], ["C", 0.1667, 0.1667, 0.4979], ["C", 0.3333, 0.5, 0.4979], ["C", 0.5, 0.8333, 0.4979], ["C", 0.5, 0.3333, 0.4979], ["C", 0.6667, 0.6667, 0.4979], ["C", 0.8333, 0.0, 0.4979], ["C", 0.6667, 0.1667, 0.4979], ["C", 0.8333, 0.5, 0.4979], ["C", 0.0, 0.8333, 0.4979], ["C", 0.0, 0.3333, 0.4979], ["Si", 0.1667, 0.6667, 0.4547], ["Si", 0.3333, 0.0, 0.4547], ["Si", 0.1667, 0.1667, 0.4547], ["Si", 0.3333, 0.5, 0.4547], ["Si", 0.5, 0.8333, 0.4547], ["Si", 0.5, 0.3333, 0.4547], ["Si", 0.6667, 0.6667, 0.4547], ["Si", 0.8333, 0.0, 0.4547], ["Si", 0.6667, 0.1667, 0.4547], ["Si", 0.8333, 0.5, 0.4547], ["Si", 0.0, 0.8333, 0.4547], ["Si", 0.0, 0.3333, 0.4547], ["C", 1.0, 0.5, 0.4404], ["C", 0.1667, 0.8333, 0.4404], ["C", 0.0, 0.0, 0.4404], ["C", 0.1667, 0.3333, 0.4404], ["C", 0.3333, 0.6667, 0.4404], ["C", 0.3333, 0.1667, 0.4404], ["C", 0.5, 0.5, 0.4404], ["C", 0.6667, 0.8333, 0.4404], ["C", 0.5, 1.0, 0.4404], ["C", 0.6667, 0.3333, 0.4404], ["C", 0.8333, 0.6667, 0.4404], ["C", 0.8333, 0.1667, 0.4404], ["Si", 1.0, 0.5, 0.397], ["Si", 0.1667, 0.8333, 0.397], ["Si", 0.0, 0.0, 0.397], ["Si", 0.1667, 0.3333, 0.397], ["Si", 0.3333, 0.6667, 0.397], ["Si", 0.3333, 0.1667, 0.397], ["Si", 0.5, 0.5, 0.397], ["Si", 0.6667, 0.8333, 0.397], ["Si", 0.5, 1.0, 0.397], ["Si", 0.6667, 0.3333, 0.397], ["Si", 0.8333, 0.6667, 0.397], ["Si", 0.8333, 0.1667, 0.397], ["C", 0.1667, 0.6667, 0.3826], ["C", 0.3333, 0.0, 0.3826], ["C", 0.1667, 0.1667, 0.3826], ["C", 0.3333, 0.5, 0.3826], ["C", 0.5, 0.8333, 0.3826], ["C", 0.5, 0.3333, 0.3826], ["C", 0.6667, 0.6667, 0.3826], ["C", 0.8333, 0.0, 0.3826], ["C", 0.6667, 0.1667, 0.3826], ["C", 0.8333, 0.5, 0.3826], ["C", 0.0, 0.8333, 0.3826], ["C", 0.0, 0.3333, 0.3826], ["H", 0.1667, 0.6667, 0.3581], ["H", 0.3333, 0.0, 0.3581], ["H", 0.1667, 0.1667, 0.3581], ["H", 0.3333, 0.5, 0.3581], ["H", 0.5, 0.8333, 0.3581], ["H", 0.5, 0.3333, 0.3581], ["H", 0.6667, 0.6667, 0.3581], ["H", 0.8333, 0.0, 0.3581], ["H", 0.6667, 0.1667, 0.3581], ["H", 0.8333, 0.5, 0.3581], ["H", 0.0, 0.8333, 0.3581], ["H", 0.0, 0.3333, 0.3581], ["Si", 0.9976, 0.5016, 0.999], ["Si", 0.1647, 0.8342, 0.0005], ["Si", 0.9959, 0.0015, 0.999], ["Si", 0.1691, 0.3373, 0.0003], ["Si", 0.3313, 0.6694, 0.9992], ["Si", 0.3317, 0.1678, 0.001], ["Si", 0.4985, 0.5031, 0.9985], ["Si", 0.666, 0.8379, 0.9977], ["Si", 0.4982, 0.003, 0.9995], ["Si", 0.6641, 0.3349, 0.9989], ["Si", 0.8308, 0.6668, 0.0001], ["Si", 0.8301, 0.1678, 0.9989], ["C", 0.1644, 0.6681, 0.0144], ["C", 0.3307, 0.0009, 0.0145], ["C", 0.1642, 0.1668, 0.0139], ["C", 0.3333, 0.5032, 0.0143], ["C", 0.4997, 0.836, 0.0136], ["C", 0.4979, 0.3352, 0.0138], ["C", 0.6656, 0.6698, 0.0133], ["C", 0.8315, 0.0016, 0.0138], ["C", 0.6651, 0.169, 0.014], ["C", 0.8308, 0.5006, 0.0141], ["C", 0.998, 0.8353, 0.0134], ["C", 0.9995, 0.3346, 0.0134], ["Si", 0.1664, 0.6668, 0.0575], ["Si", 0.3331, 0.9999, 0.0578], ["Si", 0.1659, 0.1665, 0.0576], ["Si", 0.3335, 0.5008, 0.0575], ["Si", 0.5004, 0.8339, 0.0571], ["Si", 0.5, 0.3339, 0.0573], ["Si", 0.6662, 0.6673, 0.0571], ["Si", 0.8327, 0.0, 0.0572], ["Si", 0.6666, 0.1671, 0.0573], ["Si", 0.8328, 0.4999, 0.0574], ["Si", 0.9995, 0.8337, 0.0575], ["Si", 0.9999, 0.3337, 0.0571], ["C", 0.1667, 0.5, 0.072], ["C", 0.3333, 0.8333, 0.072], ["C", 0.1667, 1.0, 0.072], ["C", 0.3333, 0.3333, 0.072], ["C", 0.5, 0.6667, 0.072], ["C", 0.5, 0.1667, 0.072], ["C", 0.6667, 0.5, 0.072], ["C", 0.8333, 0.8333, 0.072], ["C", 0.6667, 1.0, 0.072], ["C", 0.8333, 0.3333, 0.072], ["C", 0.0, 0.6667, 0.072], ["C", 0.0, 0.1667, 0.072], ["Si", 0.1667, 0.5, 0.1154], ["Si", 0.3333, 0.8333, 0.1154], ["Si", 0.1667, 1.0, 0.1154], ["Si", 0.3333, 0.3333, 0.1154], ["Si", 0.5, 0.6667, 0.1154], ["Si", 0.5, 0.1667, 0.1154], ["Si", 0.6667, 0.5, 0.1154], ["Si", 0.8333, 0.8333, 0.1154], ["Si", 0.6667, 1.0, 0.1154], ["Si", 0.8333, 0.3333, 0.1154], ["Si", 0.0, 0.6667, 0.1154], ["Si", 0.0, 0.1667, 0.1154], ["C", 0.1667, 0.6667, 0.1298], ["C", 0.3333, 0.0, 0.1298], ["C", 0.1667, 0.1667, 0.1298], ["C", 0.3333, 0.5, 0.1298], ["C", 0.5, 0.8333, 0.1298], ["C", 0.5, 0.3333, 0.1298], ["C", 0.6667, 0.6667, 0.1298], ["C", 0.8333, 0.0, 0.1298], ["C", 0.6667, 0.1667, 0.1298], ["C", 0.8333, 0.5, 0.1298], ["C", 0.0, 0.8333, 0.1298], ["C", 0.0, 0.3333, 0.1298], ["Si", 0.1667, 0.6667, 0.173], ["Si", 0.3333, 0.0, 0.173], ["Si", 0.1667, 0.1667, 0.173], ["Si", 0.3333, 0.5, 0.173], ["Si", 0.5, 0.8333, 0.173], ["Si", 0.5, 0.3333, 0.173], ["Si", 0.6667, 0.6667, 0.173], ["Si", 0.8333, 0.0, 0.173], ["Si", 0.6667, 0.1667, 0.173], ["Si", 0.8333, 0.5, 0.173], ["Si", 0.0, 0.8333, 0.173], ["Si", 0.0, 0.3333, 0.173], ["C", 1.0, 0.5, 0.1873], ["C", 0.1667, 0.8333, 0.1873], ["C", 0.0, 0.0, 0.1873], ["C", 0.1667, 0.3333, 0.1873], ["C", 0.3333, 0.6667, 0.1873], ["C", 0.3333, 0.1667, 0.1873], ["C", 0.5, 0.5, 0.1873], ["C", 0.6667, 0.8333, 0.1873], ["C", 0.5, 1.0, 0.1873], ["C", 0.6667, 0.3333, 0.1873], ["C", 0.8333, 0.6667, 0.1873], ["C", 0.8333, 0.1667, 0.1873], ["Si", 1.0, 0.5, 0.2307], ["Si", 0.1667, 0.8333, 0.2307], ["Si", 0.0, 0.0, 0.2307], ["Si", 0.1667, 0.3333, 0.2307], ["Si", 0.3333, 0.6667, 0.2307], ["Si", 0.3333, 0.1667, 0.2307], ["Si", 0.5, 0.5, 0.2307], ["Si", 0.6667, 0.8333, 0.2307], ["Si", 0.5, 1.0, 0.2307], ["Si", 0.6667, 0.3333, 0.2307], ["Si", 0.8333, 0.6667, 0.2307], ["Si", 0.8333, 0.1667, 0.2307], ["C", 0.1667, 0.6667, 0.2452], ["C", 0.3333, 0.0, 0.2452], ["C", 0.1667, 0.1667, 0.2452], ["C", 0.3333, 0.5, 0.2452], ["C", 0.5, 0.8333, 0.2452], ["C", 0.5, 0.3333, 0.2452], ["C", 0.6667, 0.6667, 0.2452], ["C", 0.8333, 0.0, 0.2452], ["C", 0.6667, 0.1667, 0.2452], ["C", 0.8333, 0.5, 0.2452], ["C", 0.0, 0.8333, 0.2452], ["C", 0.0, 0.3333, 0.2452], ["H", 0.1667, 0.6667, 0.2697], ["H", 0.3333, 0.0, 0.2697], ["H", 0.1667, 0.1667, 0.2697], ["H", 0.3333, 0.5, 0.2697], ["H", 0.5, 0.8333, 0.2697], ["H", 0.5, 0.3333, 0.2697], ["H", 0.6667, 0.6667, 0.2697], ["H", 0.8333, 0.0, 0.2697], ["H", 0.6667, 0.1667, 0.2697], ["H", 0.8333, 0.5, 0.2697], ["H", 0.0, 0.8333, 0.2697], ["H", 0.0, 0.3333, 0.2697], ["Ga", 0.3297, 0.1366, 0.8323], ["O", 0.8346, 0.6858, 0.6654], ["O", 0.9856, 0.9993, 0.9604], ["O", 0.1426, 0.8106, 0.6663], ["O", 0.0156, 0.1745, 0.7206], ["Ga", 0.8132, 0.311, 0.6846], ["Zr", 0.6666, 0.3492, 0.8748], ["O", 0.1698, 0.8389, 0.9615], ["O", 0.1382, 0.9737, 0.8401], ["O", 0.3458, 0.4885, 0.9042], ["N", 0.164, 0.6804, 0.8983], ["O", 0.8264, 0.3411, 0.844], ["Zr", 0.0045, 0.1999, 0.9355], ["O", 0.8618, 0.0177, 0.8985], ["O", 0.8086, 0.8126, 0.7183], ["Zr", 0.646, 0.0319, 0.9321], ["Zr", 0.4594, 0.4978, 0.752], ["O", 0.3257, 0.0266, 0.794], ["O", 0.3197, 0.4909, 0.7872], ["O", 0.3365, 0.8405, 0.8395], ["O", 0.6927, 0.1811, 0.8955], ["O", 0.1647, 0.0183, 0.7197], ["Zr", 0.8371, 0.8204, 0.9321], ["Zr", 0.6273, 0.8499, 0.7583], ["N", 0.4837, 0.6283, 0.8464], ["Zr", 0.5118, 0.3217, 0.6951], ["O", 0.8211, 0.5101, 0.783], ["O", 0.9842, 0.6972, 0.7183], ["O", 0.5016, 0.1552, 0.8435], ["N", 0.316, 0.6449, 0.6698], ["O", 0.4853, 0.1813, 0.73], ["Ga", 0.3275, 0.0027, 0.9424], ["Zr", 0.1648, 0.3103, 0.8117], ["Zr", 0.8462, 0.0273, 0.6961], ["O", 0.637, 0.5185, 0.7211], ["Ga", 0.4492, 0.4391, 0.8604], ["O", 0.3014, 0.8078, 0.719], ["Zr", 0.1385, 0.8186, 0.8104], ["N", 0.9953, 0.8293, 0.7814], ["N", 0.8321, 0.1624, 0.6657], ["Ga", 0.1608, 0.6633, 0.9432], ["N", 0.5041, 0.8465, 0.9], ["Ga", 0.9919, 0.3173, 0.7405], ["N", 0.008, 0.317, 0.8977], ["N", 0.1431, 0.4691, 0.8377], ["Ga", 0.341, 0.8566, 0.8848], ["N", 0.6697, 0.8425, 0.9573], ["O", 0.1677, 0.1712, 0.9113], ["Ga", 0.1689, 0.1718, 0.6931], ["Ga", 0.0172, 0.8547, 0.6921], ["Ga", 0.6283, 0.3787, 0.7998], ["N", 0.492, 0.0137, 0.9602], ["Ga", 0.9865, 0.6712, 0.883], ["O", 0.8224, 0.9972, 0.7728], ["Zr", 0.1776, 0.4961, 0.8841], ["O", 0.986, 0.8455, 0.8958], ["O", 0.1569, 0.6534, 0.7918], ["N", 0.9952, 0.5105, 0.9599], ["O", 0.3358, 0.1847, 0.666], ["N", 0.8263, 0.1602, 0.9596], ["Ga", 0.6786, 0.6677, 0.6894], ["O", 0.3136, 0.0013, 0.9009], ["Zr", 0.6356, 0.821, 0.8682], ["Zr", 0.4844, 0.6749, 0.9341], ["Zr", 0.5334, 0.0208, 0.812], ["O", 0.6589, 0.8212, 0.6666], ["Zr", 0.3315, 0.6516, 0.8161], ["O", 0.4864, 0.6772, 0.7265], ["Zr", 0.1285, 0.6463, 0.7], ["O", 0.1434, 0.482, 0.7209], ["O", 0.1784, 0.3273, 0.9621], ["N", 0.665, 0.3321, 0.6663], ["Zr", 0.4663, 0.8391, 0.6944], ["O", 0.7955, 0.8252, 0.8356], ["N", 0.6264, 0.4673, 0.8369], ["O", 0.6714, 0.7145, 0.9026], ["O", 0.6752, 0.0114, 0.8433], ["O", 0.5543, 0.9994, 0.7649], ["N", 0.8189, 0.3034, 0.7272], ["O", 0.3287, 0.1624, 0.9622], ["O", 0.494, 0.3523, 0.8951], ["Zr", 0.0698, 0.0477, 0.8764], ["N", 0.0091, 0.0046, 0.6689], ["Zr", 0.369, 0.3347, 0.932], ["O", 0.4896, 0.9888, 0.6645], ["Ga", 0.6503, 0.6438, 0.8198], ["O", 0.9849, 0.1273, 0.8391], ["N", 0.2811, 0.2727, 0.8455], ["Zr", 0.2917, 0.1277, 0.7549], ["O", 0.8331, 0.6691, 0.9614], ["O", 0.0011, 0.6585, 0.84], ["N", 0.4899, 0.5034, 0.9593], ["O", 0.1743, 0.326, 0.6654], ["N", 0.6541, 0.6642, 0.7765], ["Ga", 0.6509, 0.1832, 0.7482], ["Zr", 0.9369, 0.9652, 0.8022], ["O", 0.0048, 0.3357, 0.7835], ["Zr", 0.8374, 0.6714, 0.7536], ["N", 0.3256, 0.6722, 0.9601], ["Ga", 0.2856, 0.4762, 0.6938], ["O", 0.6658, 0.3458, 0.9614], ["O", 0.5144, 0.5088, 0.6664], ["N", 0.3277, 0.3405, 0.7182], ["O", 0.1405, 0.144, 0.7838], ["N", 0.8201, 0.5155, 0.8997], ["O", 0.6554, 0.9637, 0.7176], ["Ga", 0.827, 0.4837, 0.9414], ["O", 0.5121, 0.8136, 0.7988], ["Zr", 0.9664, 0.4731, 0.8102], ["Zr", 0.8512, 0.1887, 0.8663], ["O", 0.6573, 0.2276, 0.7912], ["O", 0.4598, 0.3301, 0.7768], ["O", 0.9863, 0.4887, 0.6661]]}, "structure_after_r2scan": {"lattice_angstrom": [[9.228, 5.328, 0.0], [-9.228, 5.328, 0.0], [0.0, 0.0, 43.655]], "sites_fractional": [["Si", 0.9978, 0.4961, 0.6281], ["Si", 0.164, 0.8285, 0.6284], ["Si", 0.0022, 0.9983, 0.6289], ["Si", 0.1666, 0.3297, 0.6277], ["Si", 0.3299, 0.659, 0.6298], ["Si", 0.3338, 0.167, 0.6281], ["Si", 0.5028, 0.4994, 0.628], ["Si", 0.6656, 0.8299, 0.6279], ["Si", 0.4995, 0.9985, 0.6277], ["Si", 0.6674, 0.3313, 0.6276], ["Si", 0.8345, 0.6673, 0.628], ["Si", 0.8324, 0.1629, 0.6273], ["C", 0.1663, 0.6633, 0.6144], ["C", 0.3313, 0.998, 0.6145], ["C", 0.1665, 0.1644, 0.6136], ["C", 0.3342, 0.497, 0.6142], ["C", 0.4978, 0.8288, 0.6144], ["C", 0.5004, 0.3325, 0.6136], ["C", 0.667, 0.6652, 0.6135], ["C", 0.8334, 0.9958, 0.6139], ["C", 0.6659, 0.1642, 0.6129], ["C", 0.8339, 0.5002, 0.6137], ["C", 0.0008, 0.8322, 0.6136], ["C", 0.0008, 0.3318, 0.6135], ["Si", 0.1666, 0.666, 0.5706], ["Si", 0.3326, 0.9997, 0.5706], ["Si", 0.1663, 0.166, 0.5702], ["Si", 0.3336, 0.4997, 0.5705], ["Si", 0.4994, 0.8321, 0.5706], ["Si", 0.5, 0.3332, 0.5702], ["Si", 0.6666, 0.6664, 0.5701], ["Si", 0.8333, 0.999, 0.5704], ["Si", 0.6664, 0.1662, 0.5701], ["Si", 0.8336, 0.5002, 0.5703], ["Si", 0.0001, 0.8333, 0.5703], ["Si", 0.0002, 0.3333, 0.5702], ["C", 0.1667, 0.5, 0.5558], ["C", 0.3333, 0.8333, 0.5558], ["C", 0.1667, 1.0, 0.5558], ["C", 0.3333, 0.3333, 0.5558], ["C", 0.5, 0.6667, 0.5558], ["C", 0.5, 0.1667, 0.5558], ["C", 0.6667, 0.5, 0.5558], ["C", 0.8333, 0.8333, 0.5558], ["C", 0.6667, 1.0, 0.5558], ["C", 0.8333, 0.3333, 0.5558], ["C", 0.0, 0.6667, 0.5558], ["C", 0.0, 0.1667, 0.5558], ["Si", 0.1667, 0.5, 0.5124], ["Si", 0.3333, 0.8333, 0.5124], ["Si", 0.1667, 1.0, 0.5124], ["Si", 0.3333, 0.3333, 0.5124], ["Si", 0.5, 0.6667, 0.5124], ["Si", 0.5, 0.1667, 0.5124], ["Si", 0.6667, 0.5, 0.5124], ["Si", 0.8333, 0.8333, 0.5124], ["Si", 0.6667, 1.0, 0.5124], ["Si", 0.8333, 0.3333, 0.5124], ["Si", 0.0, 0.6667, 0.5124], ["Si", 0.0, 0.1667, 0.5124], ["C", 0.1667, 0.6667, 0.4979], ["C", 0.3333, 0.0, 0.4979], ["C", 0.1667, 0.1667, 0.4979], ["C", 0.3333, 0.5, 0.4979], ["C", 0.5, 0.8333, 0.4979], ["C", 0.5, 0.3333, 0.4979], ["C", 0.6667, 0.6667, 0.4979], ["C", 0.8333, 0.0, 0.4979], ["C", 0.6667, 0.1667, 0.4979], ["C", 0.8333, 0.5, 0.4979], ["C", 0.0, 0.8333, 0.4979], ["C", 0.0, 0.3333, 0.4979], ["Si", 0.1667, 0.6667, 0.4547], ["Si", 0.3333, 0.0, 0.4547], ["Si", 0.1667, 0.1667, 0.4547], ["Si", 0.3333, 0.5, 0.4547], ["Si", 0.5, 0.8333, 0.4547], ["Si", 0.5, 0.3333, 0.4547], ["Si", 0.6667, 0.6667, 0.4547], ["Si", 0.8333, 0.0, 0.4547], ["Si", 0.6667, 0.1667, 0.4547], ["Si", 0.8333, 0.5, 0.4547], ["Si", 0.0, 0.8333, 0.4547], ["Si", 0.0, 0.3333, 0.4547], ["C", 1.0, 0.5, 0.4404], ["C", 0.1667, 0.8333, 0.4404], ["C", 0.0, 0.0, 0.4404], ["C", 0.1667, 0.3333, 0.4404], ["C", 0.3333, 0.6667, 0.4404], ["C", 0.3333, 0.1667, 0.4404], ["C", 0.5, 0.5, 0.4404], ["C", 0.6667, 0.8333, 0.4404], ["C", 0.5, 1.0, 0.4404], ["C", 0.6667, 0.3333, 0.4404], ["C", 0.8333, 0.6667, 0.4404], ["C", 0.8333, 0.1667, 0.4404], ["Si", 1.0, 0.5, 0.397], ["Si", 0.1667, 0.8333, 0.397], ["Si", 0.0, 0.0, 0.397], ["Si", 0.1667, 0.3333, 0.397], ["Si", 0.3333, 0.6667, 0.397], ["Si", 0.3333, 0.1667, 0.397], ["Si", 0.5, 0.5, 0.397], ["Si", 0.6667, 0.8333, 0.397], ["Si", 0.5, 1.0, 0.397], ["Si", 0.6667, 0.3333, 0.397], ["Si", 0.8333, 0.6667, 0.397], ["Si", 0.8333, 0.1667, 0.397], ["C", 0.1667, 0.6667, 0.3826], ["C", 0.3333, 0.0, 0.3826], ["C", 0.1667, 0.1667, 0.3826], ["C", 0.3333, 0.5, 0.3826], ["C", 0.5, 0.8333, 0.3826], ["C", 0.5, 0.3333, 0.3826], ["C", 0.6667, 0.6667, 0.3826], ["C", 0.8333, 0.0, 0.3826], ["C", 0.6667, 0.1667, 0.3826], ["C", 0.8333, 0.5, 0.3826], ["C", 0.0, 0.8333, 0.3826], ["C", 0.0, 0.3333, 0.3826], ["H", 0.1667, 0.6667, 0.3581], ["H", 0.3333, 0.0, 0.3581], ["H", 0.1667, 0.1667, 0.3581], ["H", 0.3333, 0.5, 0.3581], ["H", 0.5, 0.8333, 0.3581], ["H", 0.5, 0.3333, 0.3581], ["H", 0.6667, 0.6667, 0.3581], ["H", 0.8333, 0.0, 0.3581], ["H", 0.6667, 0.1667, 0.3581], ["H", 0.8333, 0.5, 0.3581], ["H", 0.0, 0.8333, 0.3581], ["H", 0.0, 0.3333, 0.3581], ["Si", 0.9994, 0.5022, 0.9991], ["Si", 0.1666, 0.8347, 0.0005], ["Si", 0.9976, 0.0015, 0.9995], ["Si", 0.1705, 0.3369, 0.0006], ["Si", 0.3323, 0.669, 0.9995], ["Si", 0.3335, 0.1679, 0.0011], ["Si", 0.4994, 0.5028, 0.9989], ["Si", 0.6681, 0.8379, 0.9981], ["Si", 0.5001, 0.0033, 0.9997], ["Si", 0.6657, 0.3355, 0.999], ["Si", 0.8324, 0.667, 0.0003], ["Si", 0.8319, 0.1677, 0.9991], ["C", 0.1659, 0.6686, 0.0144], ["C", 0.3323, 0.0012, 0.0145], ["C", 0.1659, 0.1668, 0.014], ["C", 0.3342, 0.503, 0.0145], ["C", 0.5011, 0.8359, 0.0137], ["C", 0.4994, 0.3351, 0.0139], ["C", 0.6671, 0.6696, 0.0134], ["C", 0.8332, 0.0019, 0.0141], ["C", 0.6668, 0.1696, 0.014], ["C", 0.8323, 0.501, 0.0142], ["C", 0.9996, 0.8352, 0.0135], ["C", 0.001, 0.3351, 0.0134], ["Si", 0.1665, 0.6667, 0.0575], ["Si", 0.3333, 1.0, 0.0578], ["Si", 0.1661, 0.1664, 0.0576], ["Si", 0.3335, 0.5006, 0.0575], ["Si", 0.5006, 0.8338, 0.0571], ["Si", 0.5001, 0.3338, 0.0574], ["Si", 0.6664, 0.6672, 0.0571], ["Si", 0.8329, 0.0, 0.0573], ["Si", 0.6668, 0.1672, 0.0573], ["Si", 0.8329, 0.4999, 0.0574], ["Si", 0.9997, 0.8336, 0.0575], ["Si", 0.0, 0.3336, 0.0571], ["C", 0.1667, 0.5, 0.072], ["C", 0.3333, 0.8333, 0.072], ["C", 0.1667, 1.0, 0.072], ["C", 0.3333, 0.3333, 0.072], ["C", 0.5, 0.6667, 0.072], ["C", 0.5, 0.1667, 0.072], ["C", 0.6667, 0.5, 0.072], ["C", 0.8333, 0.8333, 0.072], ["C", 0.6667, 1.0, 0.072], ["C", 0.8333, 0.3333, 0.072], ["C", 0.0, 0.6667, 0.072], ["C", 0.0, 0.1667, 0.072], ["Si", 0.1667, 0.5, 0.1154], ["Si", 0.3333, 0.8333, 0.1154], ["Si", 0.1667, 1.0, 0.1154], ["Si", 0.3333, 0.3333, 0.1154], ["Si", 0.5, 0.6667, 0.1154], ["Si", 0.5, 0.1667, 0.1154], ["Si", 0.6667, 0.5, 0.1154], ["Si", 0.8333, 0.8333, 0.1154], ["Si", 0.6667, 1.0, 0.1154], ["Si", 0.8333, 0.3333, 0.1154], ["Si", 0.0, 0.6667, 0.1154], ["Si", 0.0, 0.1667, 0.1154], ["C", 0.1667, 0.6667, 0.1298], ["C", 0.3333, 0.0, 0.1298], ["C", 0.1667, 0.1667, 0.1298], ["C", 0.3333, 0.5, 0.1298], ["C", 0.5, 0.8333, 0.1298], ["C", 0.5, 0.3333, 0.1298], ["C", 0.6667, 0.6667, 0.1298], ["C", 0.8333, 0.0, 0.1298], ["C", 0.6667, 0.1667, 0.1298], ["C", 0.8333, 0.5, 0.1298], ["C", 0.0, 0.8333, 0.1298], ["C", 0.0, 0.3333, 0.1298], ["Si", 0.1667, 0.6667, 0.173], ["Si", 0.3333, 0.0, 0.173], ["Si", 0.1667, 0.1667, 0.173], ["Si", 0.3333, 0.5, 0.173], ["Si", 0.5, 0.8333, 0.173], ["Si", 0.5, 0.3333, 0.173], ["Si", 0.6667, 0.6667, 0.173], ["Si", 0.8333, 0.0, 0.173], ["Si", 0.6667, 0.1667, 0.173], ["Si", 0.8333, 0.5, 0.173], ["Si", 0.0, 0.8333, 0.173], ["Si", 0.0, 0.3333, 0.173], ["C", 1.0, 0.5, 0.1873], ["C", 0.1667, 0.8333, 0.1873], ["C", 0.0, 0.0, 0.1873], ["C", 0.1667, 0.3333, 0.1873], ["C", 0.3333, 0.6667, 0.1873], ["C", 0.3333, 0.1667, 0.1873], ["C", 0.5, 0.5, 0.1873], ["C", 0.6667, 0.8333, 0.1873], ["C", 0.5, 1.0, 0.1873], ["C", 0.6667, 0.3333, 0.1873], ["C", 0.8333, 0.6667, 0.1873], ["C", 0.8333, 0.1667, 0.1873], ["Si", 1.0, 0.5, 0.2307], ["Si", 0.1667, 0.8333, 0.2307], ["Si", 0.0, 0.0, 0.2307], ["Si", 0.1667, 0.3333, 0.2307], ["Si", 0.3333, 0.6667, 0.2307], ["Si", 0.3333, 0.1667, 0.2307], ["Si", 0.5, 0.5, 0.2307], ["Si", 0.6667, 0.8333, 0.2307], ["Si", 0.5, 1.0, 0.2307], ["Si", 0.6667, 0.3333, 0.2307], ["Si", 0.8333, 0.6667, 0.2307], ["Si", 0.8333, 0.1667, 0.2307], ["C", 0.1667, 0.6667, 0.2452], ["C", 0.3333, 0.0, 0.2452], ["C", 0.1667, 0.1667, 0.2452], ["C", 0.3333, 0.5, 0.2452], ["C", 0.5, 0.8333, 0.2452], ["C", 0.5, 0.3333, 0.2452], ["C", 0.6667, 0.6667, 0.2452], ["C", 0.8333, 0.0, 0.2452], ["C", 0.6667, 0.1667, 0.2452], ["C", 0.8333, 0.5, 0.2452], ["C", 0.0, 0.8333, 0.2452], ["C", 0.0, 0.3333, 0.2452], ["H", 0.1667, 0.6667, 0.2697], ["H", 0.3333, 0.0, 0.2697], ["H", 0.1667, 0.1667, 0.2697], ["H", 0.3333, 0.5, 0.2697], ["H", 0.5, 0.8333, 0.2697], ["H", 0.5, 0.3333, 0.2697], ["H", 0.6667, 0.6667, 0.2697], ["H", 0.8333, 0.0, 0.2697], ["H", 0.6667, 0.1667, 0.2697], ["H", 0.8333, 0.5, 0.2697], ["H", 0.0, 0.8333, 0.2697], ["H", 0.0, 0.3333, 0.2697], ["Ga", 0.3361, 0.1339, 0.8319], ["O", 0.837, 0.686, 0.6658], ["O", 0.9886, 0.9994, 0.9609], ["O", 0.1458, 0.8091, 0.6663], ["O", 0.0177, 0.1706, 0.7211], ["Ga", 0.8188, 0.3125, 0.6847], ["Zr", 0.674, 0.3485, 0.875], ["O", 0.1741, 0.84, 0.9616], ["O", 0.145, 0.9704, 0.8403], ["O", 0.3488, 0.4883, 0.9052], ["N", 0.1692, 0.6803, 0.8985], ["O", 0.8345, 0.3399, 0.8442], ["Zr", 0.0091, 0.2001, 0.9358], ["O", 0.8716, 0.0198, 0.8997], ["O", 0.8096, 0.811, 0.7189], ["Zr", 0.6494, 0.0311, 0.9325], ["Zr", 0.4663, 0.4964, 0.7518], ["O", 0.3317, 0.0242, 0.7937], ["O", 0.3265, 0.4878, 0.7872], ["O", 0.3444, 0.8382, 0.8392], ["O", 0.6987, 0.1799, 0.8957], ["O", 0.17, 0.0178, 0.7196], ["Zr", 0.8425, 0.8225, 0.9324], ["Zr", 0.6372, 0.8492, 0.7582], ["N", 0.4906, 0.6244, 0.8464], ["Zr", 0.5162, 0.3192, 0.6949], ["O", 0.8271, 0.5085, 0.7833], ["O", 0.9905, 0.6979, 0.7184], ["O", 0.508, 0.1526, 0.8432], ["N", 0.3191, 0.6447, 0.6701], ["O", 0.4908, 0.1796, 0.7298], ["Ga", 0.3315, 0.0029, 0.9425], ["Zr", 0.1718, 0.3085, 0.8119], ["Zr", 0.8507, 0.0279, 0.6956], ["O", 0.642, 0.5151, 0.7209], ["Ga", 0.4571, 0.436, 0.8596], ["O", 0.3086, 0.8057, 0.7191], ["Zr", 0.1463, 0.8169, 0.8104], ["N", 0.9999, 0.8261, 0.7819], ["N", 0.8342, 0.1613, 0.6659], ["Ga", 0.1643, 0.6638, 0.9432], ["N", 0.5083, 0.845, 0.9], ["Ga", 0.9967, 0.3155, 0.7407], ["N", 0.0135, 0.3187, 0.898], ["N", 0.153, 0.4694, 0.8377], ["Ga", 0.3463, 0.8565, 0.8846], ["N", 0.6727, 0.8421, 0.9576], ["O", 0.1741, 0.171, 0.9119], ["Ga", 0.1729, 0.1695, 0.6929], ["Ga", 0.02, 0.8518, 0.6914], ["Ga", 0.6336, 0.3733, 0.7998], ["N", 0.4956, 0.0129, 0.9603], ["Ga", 0.992, 0.6714, 0.8832], ["O", 0.8278, 0.9963, 0.7746], ["Zr", 0.1835, 0.4958, 0.8842], ["O", 0.991, 0.8448, 0.8963], ["O", 0.1632, 0.6513, 0.792], ["N", 0.9981, 0.5124, 0.96], ["O", 0.3386, 0.1837, 0.666], ["N", 0.8295, 0.1592, 0.9596], ["Ga", 0.6807, 0.666, 0.6898], ["O", 0.32, 0.0022, 0.901], ["Zr", 0.6401, 0.8177, 0.8681], ["Zr", 0.4879, 0.6751, 0.9346], ["Zr", 0.542, 0.0184, 0.8122], ["O", 0.6623, 0.8214, 0.6668], ["Zr", 0.3392, 0.6499, 0.8153], ["O", 0.4943, 0.6756, 0.7261], ["Zr", 0.1351, 0.6459, 0.6998], ["O", 0.148, 0.4809, 0.721], ["O", 0.1799, 0.3266, 0.9625], ["N", 0.6686, 0.3313, 0.6666], ["Zr", 0.4732, 0.8391, 0.6941], ["O", 0.8028, 0.8227, 0.8361], ["N", 0.6343, 0.4643, 0.8367], ["O", 0.6762, 0.716, 0.9032], ["O", 0.6823, 0.0101, 0.8439], ["O", 0.5577, 0.9937, 0.7651], ["N", 0.8235, 0.3024, 0.7275], ["O", 0.3328, 0.1627, 0.9623], ["O", 0.5026, 0.355, 0.8952], ["Zr", 0.079, 0.0475, 0.8768], ["N", 0.0122, 0.0026, 0.6691], ["Zr", 0.3758, 0.3353, 0.932], ["O", 0.4926, 0.9878, 0.6648], ["Ga", 0.6595, 0.6421, 0.8197], ["O", 0.9927, 0.1258, 0.8399], ["N", 0.2874, 0.2684, 0.8459], ["Zr", 0.2972, 0.1241, 0.7549], ["O", 0.8354, 0.6699, 0.9615], ["O", 0.0086, 0.657, 0.8401], ["N", 0.4922, 0.504, 0.9596], ["O", 0.1758, 0.3241, 0.6657], ["N", 0.6597, 0.6621, 0.7765], ["Ga", 0.6547, 0.1776, 0.748], ["Zr", 0.9455, 0.9644, 0.803], ["O", 0.0107, 0.3334, 0.7839], ["Zr", 0.8442, 0.6695, 0.7537], ["N", 0.3284, 0.6716, 0.9603], ["Ga", 0.2897, 0.4746, 0.6935], ["O", 0.6678, 0.3468, 0.9615], ["O", 0.5161, 0.5075, 0.6667], ["N", 0.3308, 0.3381, 0.7183], ["O", 0.149, 0.142, 0.7844], ["N", 0.8252, 0.5152, 0.8998], ["O", 0.6618, 0.9656, 0.718], ["Ga", 0.8297, 0.4854, 0.9417], ["O", 0.5224, 0.8112, 0.7993], ["Zr", 0.9723, 0.4716, 0.8103], ["Zr", 0.8577, 0.1874, 0.8668], ["O", 0.6643, 0.2236, 0.7911], ["O", 0.4657, 0.3279, 0.7767], ["O", 0.9895, 0.4882, 0.6663]]}, "definitions": "The barrier for holes is the channel's valence edge less the insulator's, and that for electrons is the insulator's conduction edge less the channel's. By our own rule, the glass's valence edge passes over one filled level for every 20 anions, which in oxides usually puts it 0.2 to 0.7 eV under the highest, and with nitrogen can put it further. Its conduction edge passes over up to as many empty levels that are spread over fewer than ten atoms.", "run_times": ["r²SCAN and HSE06 on the channel's crystal (8 atoms): 8 s on 16 vCPUs (Intel Xeon).", "melt, quench and vibrations of the glass with PET-MAD, 6 runs (110 atoms): 1,210 to 2,549 s each on 4 vCPUs (AMD EPYC, Intel Xeon).", "r²SCAN relaxation of the glass in the DFT code, 6 runs (110 atoms): 257 to 848 s each on 16 vCPUs (Intel Xeon).", "levels of the glass in the DFT code, once with HSE06 and twice with dielectric-dependent PBE0, 6 runs (110 atoms): 378 to 1,066 s each on 16 vCPUs (Intel Xeon).", "melt and quench of the insulator on the channel with PET-MAD, 10 runs (281 atoms): 705 to 1,694 s each on 16 vCPUs (AMD EPYC, Intel Xeon).", "r²SCAN relaxation of the stack in the DFT code, 10 runs (377 atoms): 244 to 441 s each on 16 vCPUs (Intel Xeon)."]}